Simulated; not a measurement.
{"fragment": "H", "formula": "H", "covered_by": "Al(CH3)*, 7 in the cell, or 7.5 a nm²", "face": "NiAl(110)", "about": "Part of a network of reactions for the thermal atomic layer deposition of NiAl on itself. The slab was cut from the crystal at rev-vdW-DF2's lattice (a = 2.881 Å), and is 6.2 Å thick, with its lowest 50% of atoms held and Al and Ni outermost. In rev-vdW-DF2 it had the lowest surface energy of 8 endings of 5 low-index faces that aren't polar, each in its smallest cell, at chemical potentials midway between those of the film's equilibria with its two neighbouring solids. In rev-vdW-DF2's tests of this slab with Cl, CO and an adatom, a finer k-mesh than the energies' moved an energy of adsorption by up to 0.02 eV (1.2%), a wider cell (where the site was the same) by 0.01 eV (1.1%), and more held layers by 0.04 eV (2.9%), where the percentages are of those energies' mean size.", "method": "Plane-wave PAW DFT in our DFT code. rev-vdW-DF2 made the structures and vibrations, from starts that learned potentials proposed, and r²SCAN+rVV10, optB88-vdW and RPBE are single points on those structures. optB88-vdW is close kin to rev-vdW-DF2, so their agreement shows little. RPBE has no dispersion, so it binds large fragments too weakly, to the slab and to each other. A star marks what is adsorbed. Energies are electronic, with no zero-point energy unless they say so. PET-MAD ran with D3 dispersion. The slab is Al32Ni32, with its lowest 32 atoms held, in a cell of 0.94 nm² by 25 Å, with a dipole correction. Its k-mesh is 2×2 shifted for structures and 3×3 for energies, which are extrapolated from a Gaussian smearing of 0.2 eV. Each energy had a search for lower electronic states. rev-vdW-DF2's also tested for a magnet, and the other methods have spin only where it found one. In a bond or a structure the slab's atoms are marked (s) and the layer's (l), and z is from the slab's highest atom under the layer alone. Atoms count as bonded within 1.22 times the sum of their covalent radii plus 0.1 Å, and hollows of different stacking aren't told apart. Wavenumbers are with the slab held still, so by the reduced mass the stretch of a bond to one of its atoms is too low, by up to about half where that atom is much the lighter. The layer is held still too, so the stretch of a heavy atom's bond to one of its light atoms can be several times too low. The layer's copies are spectators, and whatever the equation names is added to them. Every structure has that same count, which stay whole on the slab but are arranged anew, and its energy is taken against the layer alone, as its own search arranged it, which needn't be the lowest way. What is added can squeeze the spectators into the rest of a small cell, which can cost more than on a wide face at this coverage. Only a metal atom that is added, bare or in a complex, may bond to spectators, and not if one of its ligands is their like. Any other bond to one counts as another species, and so as another step. Whether such a layer would form, or last at a process's temperature, isn't tested here.", "the_layer_alone_in_rev-vdW-DF2": {"copies_by_their_bonds": {"Al to 2 Al and 2 Ni": 7}, "contacts_of_bonding_length_between_copies": {"Al–Al": 6}}, "known_errors": ["Against 9 binding energies of H, O and small molecules on Ru, Rh and Ir, derived from measurements, the mean absolute error was 0.33 eV (29% of the mean size) in rev-vdW-DF2, 0.49 (43%) in r²SCAN+rVV10, 0.33 (29%) in optB88-vdW and 0.29 (25%) in RPBE. In rev-vdW-DF2, all of them were too strong. RPBE's error is mostly that of NH₃ and two alkanes, which it binds too weakly or not at all. In rev-vdW-DF2, 7 differences between them of over 0.2 eV (0.61 on average) were 25% off, and 100% had the right sign. So rev-vdW-DF2 missed our pass mark (0.2 eV and 25%, with differences under 50% off and 85% right in sign). Trends between faces are barely tested. No measured case had a halogen, a precursor or a large ligand, or was on Mo or a compound.", "That check is of clean faces. Among spectators only two values were checked, water's binding among O on Ru and CO's barrier to burning among O on Rh (with 0.44 of a layer, against the measured 0.5), and the mean absolute error was 0.18 eV (20% of the mean size) in rev-vdW-DF2, 0.33 (37%) in r²SCAN+rVV10, 0.18 (21%) in optB88-vdW and 0.27 (30%) in RPBE. These are too few for a pass.", "A lower arrangement may exist. A fragment that is no step's reactant has seldom had such a start.", "Of 161 random states and tops on covered faces, a search twice as long from another seed found one lower by over 0.1 eV for 29 (18%), by 1.12 eV at most, and only a higher one for 25. It found one for 1 of the 2 that had none.", "In 14 random cases with no spin in the narrower cells, VASP's r²SCAN+rVV10 gave the saddles' heights over their two ends within 0.008 eV of this program's on average (1.0% of their mean size), and 0.04 eV at worst."], "search": "The learned potential PET-MAD relaxed 56 starts, and then 32 changes to the lowest. Some were set aside, as it bonded to a spectator (22 starts). Another learned potential relaxed the lowest again. DFT relaxed 2 of the proposed structures.", "reaction": "0.5 H2(g) → H*", "its_energy_eV": {"covered": {"rev-vdW-DF2": -0.09, "r²SCAN+rVV10": -0.19, "optB88-vdW": -0.03, "RPBE": 0.04, "range": "0.23 eV, of values near zero (0.16 eV without RPBE)", "signs": "differ, but only by RPBE's"}, "clean": {"rev-vdW-DF2": -0.31, "r²SCAN+rVV10": -0.45, "optB88-vdW": -0.25, "RPBE": -0.18}}, "rise_from_the_clean_face_eV": {"rev-vdW-DF2": 0.22, "r²SCAN+rVV10": 0.26, "optB88-vdW": 0.22, "RPBE": 0.21, "range": "0.05 eV, 22% of their mean size (0.04 eV without RPBE)", "signs": "agree"}, "in_rev-vdW-DF2": {"bonded": "H to 2 Ni", "bonded_on_the_clean_face": "H to 1 Al and 2 Ni", "bonds_to_the_slab_Å": {"H1–Ni(s)": [1.68, 1.68]}, "bader_charge_e": -0.33, "work_function_eV": {"the_layer_alone": 4.16, "with_it": 4.14}, "wavenumbers_cm-1": "237 947 1118", "to_the_nearest_spectators_Å": ["H1–Al(l) 2.90", "H1–Al(l) 2.91", "H1–Al(l) 3.91"], "structure_Å": "H1 0.00 0.00 0.79; Ni(s) 0.90 1.04 -0.18; Ni(s) -0.68 -1.19 -0.19; Al(l) -1.45 -2.31 1.77; Al(l) 1.71 2.14 1.77; Al(l) -3.07 2.18 1.84"}, "run_times": ["a search for a fragment's layers with the learned potential PET-MAD (119 atoms): 1,716 s on 16 vCPUs (AMD EPYC).", "anneals by molecular dynamics, and relaxations with a learned potential, and not DFT (99 atoms): 144 s on one shared H100.", "relaxations with a learned potential, and not DFT, 2 runs (99 to 100 atoms): 2 to 3 s each on one shared H100.", "rev-vdW-DF2 relaxation of a slab in our DFT code, 6 runs (99 to 100 atoms): 70 to 227 s each on 16 vCPUs (AMD EPYC, Intel Xeon).", "rev-vdW-DF2 single point on a slab in our DFT code, with a search for lower electronic states, 3 runs (99 to 100 atoms): 36 to 196 s each on 16 vCPUs (AMD EPYC).", "a search for a fragment's poses with the learned potential PET-MAD (65 atoms): 31 s on 16 vCPUs (AMD EPYC).", "a search for a fragment's poses among spectators with the learned potential PET-MAD (100 atoms): 246 s on 16 vCPUs (AMD EPYC).", "r²SCAN+rVV10 single point on a slab in our DFT code, with a search for lower electronic states, 2 runs (99 to 100 atoms): 115 to 129 s each on 16 vCPUs (AMD EPYC).", "optB88-vdW single point on a slab in our DFT code, with a search for lower electronic states, 2 runs (99 to 100 atoms): 33 to 44 s each on 16 vCPUs (AMD EPYC).", "RPBE single point on a slab in our DFT code, with a search for lower electronic states, 2 runs (99 to 100 atoms): 22 to 58 s each on 16 vCPUs (AMD EPYC, Intel Xeon).", "rev-vdW-DF2 force constants of an adsorbate by finite differences in our DFT code (100 atoms): 86 s on 16 vCPUs (AMD EPYC)."]}